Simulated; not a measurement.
{"formula": "CaNi2O3(O2)", "space_group": "Pmmn", "property": "surface energy and band edges", "of": {"face": "(0 1 1)", "terminations": ["O, with O (out of NiO) at 0.68 Å and Ca at 1.54 Å beneath it as cut", "O, with Ni (out of NiO) at 0.26 Å, O at 0.76 Å and NiO at 1.41 Å beneath it as cut"]}, "method": {"name": "r²SCAN on a slab, with HSE06 for the band edges that are marked so", "program": "dft", "known_error": "Magnets with a gap are untested, and on ten faces of other crystals ionisation energies were on average 0.8 eV too low in r²SCAN and 0.4 eV off in HSE06, and up to 1.7 and 1.1 too low."}, "notes": ["The band edges are the crystal's own, and leave out the face's states in the gap, which either side may hold.", "The moments are sizes, for each element's outermost atoms, however deep those lie. Each is within a sphere whose radius is about 0.4 of its atom's shortest bond, so a change in that bond at the face changes the value by that alone.", "The cut isn't flat, but goes round some atoms.", "The cut breaks 9.4 Ni–O (1.80 to 1.94 Å) and 2.4 Ca–O (2.63 Å) bonds per nm², for the two new faces together.", "The slab's two sides differ, so its energy and stress are their means, and any pair of numbers is in the order of the terminations.", "The slab's atoms weren't shaken in DFT, so any distortion that orders the orbitals at the face may have been missed. In our tests with a U on six faces whose ions have a choice of orbitals, shaking lowered two surface energies, by 12 and 23%.", "The slab is bare and stoichiometric. A learned potential (PET-OMat) chose its cut and starting positions, from which r²SCAN relaxed it, with its middle held. A reconstruction may have been missed.", "The remaining notes are on the crystal's structure and ground state.", "r²SCAN can choose the wrong magnetic order, or give one to a crystal that really has none."], "caution": "Some of these results are doubtful; see the notes after them.", "structure": {"origin_choice": 2, "cell": {"a": 3.617, "b": 10.395, "c": 5.427}, "sites": [["Ca", "2a", 0.25, 0.25, 0.0591], ["Ni", "4e", 0.25, 0.6001, 0.5156], ["O", "2b", 0.25, 0.75, 0.6818], ["O", "4e", 0.25, 0.0687, 0.3982], ["O", "4e", 0.25, 0.6793, 0.191]], "relaxed_in": "r²SCAN", "starting_structure": "a calculated one from the Alexandria database", "slab": {"atoms": 160, "thickness_A": 24.1, "surface_cell": {"a": 7.23, "b": 12.27, "gamma": 107.2}}}, "values": {"mean_surface_energy_J_per_m2": 0.78, "ionisation_energy_eV": [5.6, 5.53], "electron_affinity_eV": [5.25, 5.18], "ionisation_energy_hse06_eV": [6.67, 6.5], "electron_affinity_hse06_eV": [4.78, 4.62], "empty_surface_states_below_conduction_bottom_eV": 0.14, "mean_tensile_surface_stress_averaged_over_directions_N_per_m": -0.2, "outer_atoms_move_out_from_slab_middle_A": [{"O": -0.47}, {"O": -0.19}], "moment_within_spheres_of_topmost_atoms_μB": [{"Ni": 0.7}, {"Ni": 1.59}], "their_moment_within_spheres_in_the_crystal_μB": [{"Ni": 0.81}, {"Ni": 0.81}]}, "ground_state": {"method": "r²SCAN", "program": "dft", "energy_above_hull_meV_per_atom": 161, "magnetic_order": "antiferromagnetic"}, "notes_on_the_results": {"notes": ["Those differ slightly, which adds to the error of any difference between the runs, and can by itself fail a check.", "Relaxing moves O atoms by up to 1.2 Å, so the values are of a face that has rearranged, and may no longer end as it was cut.", "The slab was started in the crystal's magnetic order, and no other was tried, but the spins of some Ni atoms near a face turned over.", "In r²SCAN+U (U = 2.4 eV on Ni) the crystal has a gap of 0.39 eV. Here it's relaxed and cut without the U, which our slabs keep only for closed shells, or for magnets with a clear gap. The slab's d or f electrons may still have settled in other orbitals than the crystal's, which isn't checked directly.", "The remaining notes are on the crystal's structure and ground state.", "Without a U, the gap in r²SCAN of a compound with moments on an open d shell can be several times too narrow."]}, "run_times": {"this_property": ["The learned potential PET-OMat, first guess at the structure, which DFT may not use (32 atoms): 9 s on 4 vCPUs (Intel Xeon).", "The learned potential PET-OMat, screening and relaxations of candidate slabs, 4 runs: from 2.5 min (at most 96 atoms, 1 face) to 11 min (at most 200 atoms, 6 faces) on 16 vCPUs (AMD EPYC), summing to 22 min.", "r²SCAN relaxation in a fixed cell, 6 runs (spin-polarised, cell with vacuum): from 63 s (64 atoms, 20 k-points, 2 steps) to 17 min (160 atoms, 8 k-points, 6 steps) on 16 vCPUs, summing to 32 min.", "r²SCAN single point, 14 runs (spin-polarised): from 13 s (32 atoms, 84 k-points) to 17 min (160 atoms, 12 k-points, cell with vacuum) on 16 vCPUs, summing to 59 min.", "r²SCAN single point (160 atoms, 40 k-points, spin-polarised, cell with vacuum): 17 min on 32 vCPUs (Intel Xeon).", "HSE06 single point with band energies (32 atoms, 18 k-points, bands at 1 k-point, spin-polarised): 72 s on 16 vCPUs (Intel Xeon).", "r²SCAN single point with band energies, 4 runs (spin-polarised): from 11 s (32 atoms, 18 k-points, bands at 1 k-point) to 10 min (160 atoms, 8 k-points, bands at 17 k-points, cell with vacuum) on 16 vCPUs, summing to 20 min.", "HSE06 single point (64 atoms, 6 k-points, spin-polarised, cell with vacuum): 8.3 min on 16 vCPUs (AMD EPYC).", "HSE06 single point (96 atoms, 6 k-points, spin-polarised, cell with vacuum): 40 min on 32 vCPUs (Intel Xeon).", "r²SCAN relaxation in a fixed cell (96 atoms, 8 k-points, spin-polarised, cell with vacuum, 12 steps): 92 min on 16 vCPUs (AMD EPYC).", "HSE06 single point, with its SCF unconverged (96 atoms, 6 k-points, spin-polarised, cell with vacuum): 40 min on 32 vCPUs (Intel Xeon).", "HSE06 single point (96 atoms, 6 k-points, spin-polarised, cell with vacuum): 18 h on 32 vCPUs (Intel Xeon).", "Together these used 685 vCPU-hours.", "These runs were for 3 cuts of its faces together."]}}